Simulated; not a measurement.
{"formula": "RuO2", "space_group": "P4_2/mnm", "property": "dilute substitutional solute", "of": {"solute": "S"}, "method": {"name": "r²SCAN supercell, relaxed in a fixed cell and corrected for its strain", "program": "dft", "known_error": "In pure non-magnetic metals, plain r²SCAN missed 22 measured heats of solution by 0.13 eV on average and up to 0.5, 32 changes of volume by 0.6 Å³ and up to 3.8, with transition metals' the worst, and 18 bindings with a vacancy by 0.07 eV and up to 0.2, and all three heats at saturation were 0.3 to 0.7 eV too high; no compound was checked; no magnet was checked in this functional."}, "notes": ["One atom of S took the place of one of O or Ru in an antiferromagnetic supercell of 72 atoms that repeats every 9.3 Å, and the atoms were relaxed in the fixed cell. Each of two unlike sites was calculated.", "No site between the atoms was calculated. Each relaxation kept its starting symmetry, so a lower form with less would have been missed. Zero-point motion and the entropy of vibrations are left out.", "The remaining notes are on the crystal's structure and ground state.", "Without a U, r²SCAN can turn an insulating oxide or halide with moments into a metal.", "r²SCAN can give a metal moments that are too large, or that the real one lacks, and can choose the wrong order."], "caution": "The crystal's structure or ground state is in some doubt; see the notes after the results.", "values": {"replaces": "O", "heat_of_solution_from_its_element_eV": 1.07, "chemical_potential_of_the_replaced_atom_for_that_heat_from_its_element_eV": -1.79, "heat_of_solution_at_saturation_eV": 2.12, "change_of_volume_Å3_per_solute_atom": 8.9}, "structure": {"cell": {"a": 4.497, "c": 3.111}, "sites": [["Ru", "2a", 0, 0, 0], ["O", "4f", 0.3045, 0.3045, 0]], "relaxed_in": "r²SCAN", "starting_structure": "a measured one from the Crystallography Open Database"}, "ground_state": {"method": "r²SCAN", "program": "dft", "energy_above_hull_meV_per_atom": 0, "magnetic_order": "antiferromagnetic"}, "notes_on_the_results": {"notes": ["Its heat of solution on O is 1.07 eV, counted from orthorhombic S₈ (space group Fddd). That is for the growth of the host that favours the solute most, with a chemical potential, counted from the element at 0 K, of −1.79 eV for O, in equilibrium with elemental Ru. It would be 1.77 eV on Ru, in the growth that favours each. At saturation the heat on O is 2.12 eV, with chemical potentials, counted from the elements at 0 K, of −0.68 eV for S and −1.42 eV for O, in equilibrium with solid RuS₂ from the Materials Project. The higher that is, the less dissolves.", "Relaxing moves the nearest atoms: 3 Ru by 0.09 to 0.21 Å outwards. By the cell's stress and the host's bulk modulus, each atom of S would swell the crystal by 8.9 Å³, or 84% of a mean atom's volume. For the fixed cell's strain, 0.06 eV has been taken off its energy there. For so large a misfit, larger cells changed the heats by up to 0.2 eV in our tests. The S has next to no moment.", "The remaining notes are on the crystal's structure and ground state.", "The ground state leaves out spin–orbit coupling, which is strong on Ru, and can change or remove the moments, and with them the order and any gap."]}, "run_times": {"this_property": ["Choice of a supercell: 2 s on 16 vCPUs (AMD EPYC).", "r²SCAN single point, 4 runs (spin-polarised): from 39 s (6 atoms, 2,520 k-points) to 6.0 min (72 atoms, 210 k-points) on 16 vCPUs, summing to 8.5 min.", "r²SCAN single point (72 atoms, 210 k-points, spin-polarised): 8.2 min on 32 vCPUs (AMD EPYC).", "r²SCAN relaxation in a fixed cell, 4 runs (72 atoms, 3×3×3 k-mesh, spin-polarised): from 1.8 min to 3.3 min (both of those: 5 steps) on 16 vCPUs (AMD EPYC), summing to 10 min.", "Together these used 9.4 vCPU-hours.", "Its runs, timed or not, include those on the perfect crystal, but not any shared ones behind its elements' energies and its competing phases."]}}